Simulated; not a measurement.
{"step": "Ti(NH3)CpCl* → Ti(HCl)(NH2)(Cp)*", "abbreviations": {"Cp": "cyclopentadienyl, C5H5"}, "face": "TiN(100)", "about": "Part of a network of reactions for the thermal atomic layer deposition of TiN on itself. The slab was cut from the crystal at rev-vdW-DF2's lattice (a = 4.230 Å), and is 6.4 Å thick, with its lowest 50% of atoms held and N and Ti outermost. In rev-vdW-DF2 it had the lowest surface energy of 6 endings with the film's own formula, of 6 low-index faces that aren't polar, each in its smallest cell. In rev-vdW-DF2's tests of this slab with Cl, CO and an adatom, a finer k-mesh than the energies' moved an energy of adsorption by up to 0.03 eV (1.4%), a wider cell (where the site was the same) by 0.010 eV (0.5%), and more held layers by 0.12 eV (6.2%), where the percentages are of those energies' mean size. Its low work function can bring the program's warning of density in the vacuum, but 7.5 Å more vacuum moved the energies of NH₃, NH₂ and Br by under 0.001 eV (0.1% of their binding). Vibrations are taken on a rigid slab, so by the reduced mass the stretch of a bond to one of its N, other than H's, can be a quarter or more too low.", "method": "Plane-wave PAW DFT in our DFT code. rev-vdW-DF2 made the structures and vibrations, from starts that learned potentials proposed, and r²SCAN+rVV10, optB88-vdW and RPBE are single points on those structures. optB88-vdW is close kin to rev-vdW-DF2, so their agreement shows little, and RPBE has no dispersion, so it binds large fragments too weakly. A star marks what is adsorbed. Each fragment is alone in its cell on a clean face, where a film that grows is crowded and rough. Energies are electronic, with no zero-point energy unless they say so. The slab is Ti48N48, with its lowest 48 atoms held, in a cell of 1.07 nm² by 25 Å, with a dipole correction. Its k-mesh is 2×2 shifted for structures and 3×3 for energies, which are extrapolated from a Gaussian smearing of 0.2 eV. Each energy had a search for lower electronic states. rev-vdW-DF2's also tested for a magnet, and the other methods have spin only where it found one. Wavenumbers are with the slab held still, so by the reduced mass the stretch of a bond to one of its atoms is too low, by up to about half where that atom is much the lighter. Reactants and products are each at their lowest found, and apart, from runs that aren't among those timed here. Atoms count as bonded within 1.22 times the sum of their covalent radii plus 0.1 Å, and hollows of different stacking aren't told apart.", "search": "The learned potential PET-MAD began 36 scans and 80 guesses with the bonds half made, and refined the lowest. Another learned potential climbed from 32 copies of the lowest tops. DFT tried 1 of the lowest paths, and a lower one may exist. Moves between sites and conformers are taken to be faster than the step. One calculator jumped between all these structures, which is the likely cause of any warning on its trajectory's energy.", "known_errors": ["Against 15 barriers of small molecules on Ru, Rh, Ir and NiAl, derived from measurements (three are those of functionals that match molecular beams, one of them RPBE), the mean absolute error was 0.41 eV (46% of the mean size) in rev-vdW-DF2, 0.50 (55%) in r²SCAN+rVV10, 0.35 (39%) in optB88-vdW and 0.16 (18%) in RPBE. On average rev-vdW-DF2 put the 7 from the gas 0.56 eV (77%) too low, the 5 splittings on the surface 0.29 eV (31%) too low and the 3 recombinations 0.28 eV (22%) too high. In rev-vdW-DF2, 29 differences between them of over 0.2 eV (0.87 on average) were 58% off, and 86% had the right sign. So rev-vdW-DF2 missed our pass mark (0.2 eV and 25%, with differences under 50% off and 85% right in sign). RPBE met it. Trends between faces are barely tested. No measured case had a halogen, a precursor or a large ligand, or was on Mo or a silicide.", "In all 26 whole reactions that were checked against tabulated enthalpies (of metal halides, carbonyls and RuO₄), all four methods put the way from the gaseous precursor to the film too far uphill, by a mean 1.6 to 1.9 eV a molecule (47% to 57% of the mean size). Their spread doesn't show this error, and how it's shared among the steps is unknown.", "A random 162 steps were searched again on PET-MAD alone, about three times as hard and from another seed. In rev-vdW-DF2 its top was over 0.1 eV lower (about 14% of a typical barrier) in 24, and that much higher in 11. Only 10 of the lower ones were converged saddles that lead to the products, and those were at most 0.5 eV lower.", "As a test of the program alone, VASP made r²SCAN+rVV10 single points on the same structures for 1099 steps of smaller fragments without spin. Its barriers differed from our DFT code's by a mean 0.004 eV (0.6% of their mean size), and by at most 0.03."], "outcome": "On the lowest proposed path DFT couldn't converge this step's saddle, so the barrier is only an estimate, which may be too high or too low. The top is no stationary point: DFT relaxed it with its reacting coordinates held where PET-MAD's path was highest, and with springs on any other bond within the adsorbate that was about to part. ", "reaction_energy_eV": {"rev-vdW-DF2": 2.89, "r²SCAN+rVV10": 3.23, "optB88-vdW": 2.99, "RPBE": 3.2, "range": "0.34 eV, 11% of their mean size (0.34 eV without RPBE)", "signs": "agree"}, "in_rev-vdW-DF2": {"apart": {"Ti(NH3)CpCl*": "Ti to 1 N and 4 Ti; Cl to 1 Ti", "Ti(HCl)(NH2)(Cp)*": "Ti to 1 N and 4 Ti; C to 1 N; C to 1 Ti (×2); N to 1 Ti"}, "at_the_top": {"bonds_to_the_slab_Å": {"Ti1–N(s)": [2.06], "Ti1–Ti(s)": [2.89, 2.91, 3.26, 3.29], "Cl12–Ti(s)": [2.96], "N13–Ti(s)": [2.19]}, "own_bonds_Å": {"Ti1–C2": 2.41, "Ti1–C4": 2.33, "C2–C4": 1.42, "Ti1–C6": 2.23, "C4–C6": 1.44, "Ti1–C8": 2.28, "C6–C8": 1.44, "Ti1–C10": 2.4, "C2–C10": 1.42, "C8–C10": 1.42, "Ti1–Cl12": 2.82, "Ti1–N13": 2.06, "Cl12–H15": 1.31}, "bader_charge_e": -0.02, "bader_charges_e": {"Ti1": 1.43, "C2": -0.15, "C4": -0.18, "C6": -0.28, "C8": -0.15, "C10": -0.12, "Cl12": -0.38, "N13": -1.24}, "work_function_eV": {"clean": 3.17, "with_it": 2.99}, "d_band_centre_of_the_bonded_atoms_when_clean_eV": 0.79, "moment_of_the_cell_μB": 0.49, "largest_move_of_a_slab_atom_Å": 0.15, "wavenumbers_cm-1": "521i 442i 51 62 73 82 95 105 120 142 180 226 313 323 361 390 493 576 586 593 643 698 730 765 783 807 824 852 875 972 988 1038 1051 1095 1232 1311 1357 1402 1407 1491 2344 3035 3107 3115 3130 3149 3306 3443", "structure_Å": "Ti1 0.00 0.00 2.09; C2 -0.75 -0.75 4.26; H3 -1.46 -0.21 4.89; C4 -1.08 -1.69 3.26; H5 -2.08 -2.04 3.00; C6 0.15 -2.15 2.65; H7 0.27 -3.06 2.06; C8 1.22 -1.47 3.34; H9 2.28 -1.57 3.10; C10 0.66 -0.62 4.32; H11 1.21 0.06 4.97; Cl12 -1.38 2.37 2.75; N13 1.72 1.13 2.09; H14 1.66 2.16 2.09; H15 -0.63 1.59 3.48; H16 2.49 0.87 2.72; Ti(s) -0.70 2.32 -0.13; Ti(s) 1.88 0.64 -0.04; Ti(s) -2.39 -0.25 -0.11; Ti(s) 0.17 -1.94 -0.04; N(s) -0.27 0.19 0.06"}}, "notes": ["In rev-vdW-DF2, r²SCAN+rVV10, optB88-vdW, RPBE the top lies below the reactants or the products, so the barrier is only the rise to the higher of those."], "run_times": ["a search for a fragment's poses with the learned potential PET-MAD (112 atoms): 757 s on 16 vCPUs (Intel Xeon).", "a search for a step's saddles with the learned potential PET-MAD (112 atoms): 4,104 s on 16 vCPUs (AMD EPYC).", "rev-vdW-DF2 search for a saddle and its ends in our DFT code, with the learned potential PET-MAD choosing the steps (112 atoms): 2,480 s on 16 vCPUs (AMD EPYC).", "rev-vdW-DF2 relaxation of a slab in our DFT code (96 atoms): 72 s on 16 vCPUs (Intel Xeon).", "rev-vdW-DF2 single point on a slab in our DFT code, with a search for lower electronic states, 2 runs (96 atoms): 53 to 339 s each on 16 vCPUs (AMD EPYC, Intel Xeon).", "r²SCAN+rVV10 single point on a slab in our DFT code, with a search for lower electronic states (96 atoms): 141 s on 16 vCPUs (AMD EPYC).", "optB88-vdW single point on a slab in our DFT code, with a search for lower electronic states (96 atoms): 53 s on 16 vCPUs (AMD EPYC).", "RPBE single point on a slab in our DFT code, with a search for lower electronic states (96 atoms): 125 s on 16 vCPUs (Intel Xeon).", "searches for saddles and their ends with a learned potential, and not DFT (112 atoms): 30 s on one shared H100.", "rev-vdW-DF2 single point on a slab in our DFT code, with a search for lower electronic states (112 atoms): 256 s on 32 vCPUs (Intel Xeon).", "r²SCAN+rVV10 single point on a slab in our DFT code, with a search for lower electronic states (112 atoms): 270 s on 32 vCPUs (AMD EPYC).", "optB88-vdW single point on a slab in our DFT code, with a search for lower electronic states (112 atoms): 300 s on 32 vCPUs (AMD EPYC).", "RPBE single point on a slab in our DFT code, with a search for lower electronic states (112 atoms): 132 s on 32 vCPUs (AMD EPYC).", "rev-vdW-DF2 force constants of an adsorbate by finite differences in our DFT code, 3 runs (112 atoms): 666 to 1,283 s each on 16 vCPUs (AMD EPYC)."]}